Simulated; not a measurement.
{"formula": "Rh2Ga", "space_group": "I4/mmm", "property": "relaxed structure and formation energy", "method": {"name": "r²SCAN", "program": "dft", "known_error": "On alloys and other crystals with few anions or none in our tests, it missed measured formation enthalpies by 0.05 eV per atom and volumes by 1.5% on average. Its competing phases and elements may have used any of our builds. Put on one zero, their energies agreed within 0.13 meV per atom in nine of ten, but about one magnetic run in fifty ended in another state."}, "notes": ["A learned potential took the relaxation's first steps, and DFT finished it. No distortion of lower symmetry was looked for, except any that an order of spins or orbitals brings, so the crystal may be unstable against one.", "The hull is built from a list of measured and predicted phases of these elements, in the same method. Most of those were relaxed by a learned potential and then loosely by DFT, which in a few left the potential's cell as it was.", "In our tests the cohesive energies of 22 transition metals missed by 0.4 eV per atom on average, and a compound carries its elements' errors in proportion.", "The states at the Fermi level are averaged over about 0.1 eV.", "The formation energy is relative to fcc Rh and α-Ga."], "values": {"formation_energy_eV_per_atom": -0.409, "energy_above_hull_meV_per_atom": 78, "cohesive_energy_eV_per_atom": 4.98, "band_gap_eV": 0.0, "states_at_fermi_level_per_eV_per_atom": 1.19, "unenhanced_sommerfeld_coefficient_mJ_per_K2_per_mol_of_atoms": 2.82, "density_g_per_cm3": 11.13, "volume_Å3_per_atom": 13.7, "magnetic_order": "none", "dimensions_of_bonding": 3, "is_polar": false, "nearest_neighbours_Å": {"Rh–Ga": 2.55}, "neighbours": {"Rh": "4 Ga at 2.55 Å and 9 Rh (4 at 2.78, 4 at 2.88 and 1 at 3.08 Å)", "Ga": "8 Rh at 2.55 Å and 4 Ga at 2.88 Å [distorted cuboctahedron]"}, "lowest_mixture_of_other_formulas": [{"formula": "RhGa", "space_group": "Pm-3m", "share_of_atoms": 0.667, "formation_energy_eV_per_atom": -0.727, "structure_is_from": "the Materials Project"}, {"formula": "Rh", "share_of_atoms": 0.333}], "energy_above_that_mixture_meV_per_atom": 76}, "structure": {"cell": {"a": 2.876, "c": 9.937}, "sites": [["Rh", "4e", 0, 0, 0.3452], ["Ga", "2a", 0, 0, 0]], "relaxed_in": "r²SCAN", "before_relaxation": {"source": "a calculated one from the Alexandria database", "space_group": "I4/mmm", "cell": {"a": 2.906, "c": 10.054}, "sites": [["Rh", "4e", 0, 0, 0.3444], ["Ga", "2a", 0, 0, 0]]}}, "notes_on_the_results": {"notes": ["The crystal lies 78 meV per atom above another structure of this formula, one from Alexandria in space group Pnma. That structure has a formation energy of −0.487 eV per atom and 13.7 Å³ per atom, and is listed with 12 atoms in its primitive cell. On its own mesh of k-points, that structure's gap is zero in r²SCAN.", "No lower state came from starting with parallel or opposed spins. The first, coarse run had moments, which died in the relaxation."]}, "run_times": {"relaxation_and_ground_state": ["The learned potential PET-MAD, first guess at the structure, which DFT may not use (3 atoms): 18 s on 4 vCPUs (AMD EPYC).", "r²SCAN single point, 10 runs: from 6 s (3 atoms, 243 k-points, spin-polarised) to 13 s (6 atoms, 400 k-points, spin-polarised, light settings) on 4 vCPUs (Intel Xeon), summing to 1.8 min.", "r²SCAN relaxation, 2 runs (3 atoms, 972 k-points, spin-polarised, 10 steps): 33 to 40 s each on 4 vCPUs (Intel Xeon).", "r²SCAN relaxation (3 atoms, 6,561 k-points, 7 steps): 12 s on 16 vCPUs (Intel Xeon).", "r²SCAN single point with band energies (3 atoms, 1,125 k-points, bands at 544 k-points): 14 s on 4 vCPUs (Intel Xeon).", "Together these used 17 vCPU-minutes."]}}